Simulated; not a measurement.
{"formula": "ScRhAs", "space_group": "P-62m", "property": "Bader charges", "method": {"name": "r²SCAN, with Bader's analysis of the density", "program": "our DFT code", "known_error": "In our tests on over 100 crystals, our DFT code's and VASP's mean charges of an element differed by 0.01 e in the median, and by about 0.3 e at most, in perchlorates, where our DFT code's match a calculation with all the electrons."}, "notes": ["Sites are numbered by element in the order of the structure's list, and are given only where an element's atoms differ by 0.05 e or more.", "A Bader charge is not an oxidation state: in a salt it's usually smaller, and in an alloy it also counts how the atoms share the space.", "Our own script averages the atoms' charges, and gives any maximum of the density on a bond between two like atoms of a non-metal or metalloid to those atoms.", "Electrons between the atoms, as in an electride, count as an atom's unless the density has a maximum there."], "values": {"mean_charges_e": {"Sc": 1.59, "Rh": -0.66, "As": -0.93}, "charges_of_unlike_sites_e": {"As1": -0.51, "As2": -1.14}, "mean_basin_volumes_Å3": {"Sc": 10.7, "Rh": 18.7, "As": 19.6}}, "structure": {"cell": {"a": 6.595, "c": 3.902}, "sites": [["Sc", "3f", 0.4194, 0, 0], ["Rh", "3g", 0.7524, 0, 0.5], ["As", "1a", 0, 0, 0], ["As", "2d", "1/3", "2/3", 0.5]], "relaxed_in": "r²SCAN", "starting_structure": "a calculated one from the Open Quantum Materials Database"}, "ground_state": {"method": "r²SCAN", "program": "our DFT code", "energy_above_hull_meV_per_atom": 0, "magnetic_order": "none"}, "run_times": {"this_property": ["Our DFT code, r²SCAN single point with Bader charges (9 atoms, 832 k-points): 36 s on 4 vCPUs (AMD EPYC)."]}}